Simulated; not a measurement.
{"formula": "SrMg2Cu2", "space_group": "C2/m", "property": "electric field gradients and quadrupole couplings", "method": {"name": "r²SCAN", "program": "dft", "known_error": "In our tests on 74 crystals, 83 quadrupole couplings of various elements lay typically 10% from the measured ones, and within 25% four times in five, though small ones can be far off."}, "notes": ["The gradients are for atoms at rest. Vzz is the tensor's principal value of largest size. A coupling is the size of eQVzz/h, for the isotope's tabulated quadrupole moment Q (Stone, IAEA, INDC(NDS)-0833, 2021)."], "caution": "Some of these results are doubtful; see the notes after them.", "structure": {"cell": {"a": 10.873, "b": 4.187, "c": 5.209, "beta": 104.12}, "sites": [["Sr", "2a", 0, 0, 0], ["Mg", "4i", 0.3404, 0, 0.4206], ["Cu", "4i", 0.2672, 0, 0.8883]], "relaxed_in": "r²SCAN", "starting_structure": "a calculated one from the Alexandria database"}, "values": {"sites": {"Sr": {"Vzz_1e21_V_per_m2": -4.87, "asymmetry": 0.85, "isotope": "87Sr", "quadrupole_coupling_size_MHz": 35.9, "highest_NQR_line_MHz": 5.63}, "Mg": {"Vzz_1e21_V_per_m2": -1.22, "asymmetry": 0.06, "isotope": "25Mg", "quadrupole_coupling_size_MHz": 5.85, "highest_NQR_line_MHz": 1.75}, "Cu": {"Vzz_1e21_V_per_m2": 4.16, "asymmetry": 0.17, "Vzz_axis": "at 80° to its shortest bond (to Cu)", "isotope": "63Cu", "quadrupole_coupling_size_MHz": 22.1, "highest_NQR_line_MHz": 11.1}}}, "ground_state": {"method": "r²SCAN", "program": "dft", "energy_above_hull_meV_per_atom": 48, "magnetic_order": "none"}, "notes_on_the_results": {"notes": ["By Löwdin's projections, Cu's d orbitals hold 9.83 electrons, and dxy + dx²−y² − (dxz + dyz)/2 − dz² is −0.01, with z along the axis of Vzz. These counts move charge from anions to cations, so they compare only between sites with like neighbours, and to about 0.03 electron. A positive imbalance makes Vzz more positive, but uneven p orbitals, which aren't counted, often outweigh it.", "At Sr and Mg, a coarser mesh of k-points may change the gradient by up to a quarter, or by 0.04 × 10²¹ V/m² where it is small.", "Where the asymmetry is near 1, Vzz's sign and axis say little."]}, "run_times": {"this_property": ["r²SCAN single point with electric field gradients, 2 runs (5 atoms): 11 s (1,620 k-points) and 31 s (3,888 k-points) on 16 vCPUs (AMD EPYC).", "r²SCAN single point (5 atoms, 768 k-points): 23 s on 4 vCPUs (AMD EPYC).", "Together these used 13 vCPU-minutes."]}}